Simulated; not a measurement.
{"material": "amorphous Sb₂₅As₁₄Ge₁₂S₂₉.₉Te₁₉.₁", "family": "chalcogenide glasses", "design": {"Ge": 12, "As": 14, "Sb": 25, "Si": 0, "Ga": 0, "chalcogens": {"S": 61, "Te": 39}}, "nominal_atomic_percent": {"Sb": 25, "As": 14, "Ge": 12, "S": 29.89, "Te": 19.11}, "method": "A learned potential (a NEP fitted to r²SCAN-D3) cooled 16 melts of about 400 atoms from 1400 K at 0.5 K/ps in LAMMPS. The melts were cooled under 0.1 GPa, which was then released. The densities and neighbours are the potential's, at 300 K, over the 16 that stayed amorphous. The mean coordination counts an atom's neighbours, which lie within 1.18 times the sum of the covalent radii. The neighbours are counted in the same way. The rest are means over small cells, which the potential quenched faster. r²SCAN-D3 in the DFT code relaxed the atoms without spin, in a cell whose volume the potential had set, and HSE06 was run on the result. A gap lies between a cell's highest filled and lowest empty levels at Γ. The gap without tail states leaves about four orbitals per hundred atoms out of each band. The formation energy is from the elements' crystals, with no correction. The quench is many orders of magnitude faster than any real melt's, and the glass has no hydrogen or pores, so a deposited film may be denser or lighter. This composition may crystallise or unmix when it is really melted. In tests r²SCAN-D3 lowered the potential's resting cells by 20 to 75 meV/atom, so the potential's structures are approximate.", "check_against_measurements": {"summary": "This method's density was compared with 44 bulk chalcogenide glasses. It was 5% low on average and 12% low at worst, and a change between any two was off by 4.4% (root mean square). Between like glasses of one series it did no better than keeping the volume of an atom constant. The error follows the composition, for a reason that is unchecked. Ge–As–Se glasses with at most 25% Ge and at least 60% Se were 6 to 10% too light and GeS₂ 12%, while selenides with 33 to 40% Ge were within 2%, glasses with Ga within about 3%, and tellurides 0 to 5% too light. The number density is the same quantity over the known mean mass, so it has the same errors. No deposited film was compared, and nor was any gap, formation energy or coordination number.", "properties": {"density": {"bar": "met", "least_change_taken_as_resolved": "13%"}, "number density": {"bar": "met", "least_change_taken_as_resolved": "13%"}}}, "density_g_per_cm3": {"mean": 4.654, "standard_error": 0.006}, "atoms_per_nm3": {"mean": 33.523, "standard_error": 0.045}, "mean_coordination": {"mean": 2.767, "standard_error": 0.005}, "formation_energy_ev_per_atom": {"mean": -0.078, "standard_error": 0.004}, "r2scan_gap_ev": {"mean": 0.778, "standard_error": 0.071}, "r2scan_gap_without_tail_states_ev": {"mean": 1.339, "standard_error": 0.052}, "hse06_gap_ev": {"mean": 1.083, "standard_error": 0.087}, "hse06_gap_without_tail_states_ev": {"mean": 1.702, "standard_error": 0.056}, "each_glass_density_g_per_cm3": [4.672, 4.625, 4.642, 4.675, 4.621, 4.708, 4.619, 4.684, 4.664, 4.654, 4.673, 4.634, 4.667, 4.635, 4.633, 4.665], "neighbours": {"As": {"As": {"number": 1.1, "distance_angstrom": 2.499}, "Ge": {"number": 0.499, "distance_angstrom": 2.486}, "Sb": {"number": 0.869, "distance_angstrom": 2.746}, "S": {"number": 0.225, "distance_angstrom": 2.272}, "Te": {"number": 0.413, "distance_angstrom": 2.674}}, "Ge": {"As": {"number": 0.582, "distance_angstrom": 2.486}, "Ge": {"number": 0.143, "distance_angstrom": 2.53}, "Sb": {"number": 0.145, "distance_angstrom": 2.739}, "S": {"number": 2.198, "distance_angstrom": 2.268}, "Te": {"number": 0.82, "distance_angstrom": 2.682}}, "Sb": {"As": {"number": 0.487, "distance_angstrom": 2.746}, "Ge": {"number": 0.069, "distance_angstrom": 2.739}, "Sb": {"number": 0.225, "distance_angstrom": 2.977}, "S": {"number": 1.276, "distance_angstrom": 2.515}, "Te": {"number": 1.141, "distance_angstrom": 2.949}}, "S": {"As": {"number": 0.106, "distance_angstrom": 2.272}, "Ge": {"number": 0.882, "distance_angstrom": 2.268}, "Sb": {"number": 1.067, "distance_angstrom": 2.515}}, "Te": {"As": {"number": 0.303, "distance_angstrom": 2.674}, "Ge": {"number": 0.515, "distance_angstrom": 2.682}, "Sb": {"number": 1.493, "distance_angstrom": 2.949}, "Te": {"number": 0.051, "distance_angstrom": 2.942}}}, "small_cells": {"asked": 6, "relaxed": 6, "with_hse06": 6, "whose_relaxation_ended_early": 0, "with_crystalline_order": 0}, "run_times": ["a learned potential's quench at 0.5 K/ps in LAMMPS, 4 melts to a run, 4 runs (399 to 401 atoms): 7,356 to 7,564 s each on 4 vCPUs (AMD EPYC).", "a learned potential's quench of 6 small cells in LAMMPS (77 atoms): 243 s on 4 vCPUs (AMD EPYC).", "r²SCAN-D3 relaxation, 6 runs (77 to 81 atoms): 142 to 279 s each on 16 vCPUs (AMD EPYC, Intel Xeon).", "r²SCAN-D3 single point, 6 runs (77 to 81 atoms): 8 to 13 s each on 16 vCPUs (AMD EPYC, Intel Xeon).", "HSE06 single point, 6 runs (77 to 81 atoms): 26 to 48 s each on 16 vCPUs (AMD EPYC, Intel Xeon)."]}